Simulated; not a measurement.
{"formula": "Cs2AuHgCl", "space_group": "P4/nmm", "property": "effective masses", "method": {"name": "r²SCAN+rVV10 without spin–orbit coupling or phonons, as the bare bands' conductivity masses, averaged over each edge's carriers at 300 K", "program": "The DFT code and BoltzTraP2 26.3.1", "known_error": "In our tests against HSE06 with spin–orbit coupling, r²SCAN's mean masses were 8% off for the electrons of 12 semiconductors and 13% off for the holes of nine, which were mostly too light."}, "notes": ["A carrier's mass is the harmonic mean over directions.", "The distance to the next band is the least at one k-point, among the states within 0.1 eV of the edge.", "Spin–orbit coupling on its heavy atoms can change the masses markedly.", "Values are capped at 50 mₑ. A heavier mass is only rough, and the interpolation's noise can make it far too light.", "Coordinates of k are in the reciprocal axes of the conventional cell.", "The remaining notes are on the crystal's structure and ground state.", "Without spin–orbit coupling, a narrow gap in r²SCAN+rVV10 of a compound of Sb, Te, Hg or Tl can be too wide as well as too narrow.", "With spin–orbit coupling a gap in r²SCAN+rVV10 is usually too narrow, so it needn't be nearer the real one than the gap without."], "values": {"electron_mass_mₑ": 0.33, "electron_masses_by_direction_mₑ": {"in the ab plane": 0.23, "along c": 4.0}, "electron_density_of_states_mass_mₑ": 1.3, "effective_density_of_conduction_states_at_300_K_per_cm3": 3.6e+19, "conduction_bottom_at": "near k = (0.24, 0.24, 0.5)", "distance_to_the_next_conduction_band_eV": 1.3, "hole_mass_mₑ": 0.2, "hole_masses_by_direction_mₑ": {"in the ab plane": 0.13, "along c": "over 50"}, "hole_density_of_states_mass_mₑ": 0.5, "effective_density_of_valence_states_at_300_K_per_cm3": 8.9e+18, "valence_top_at": "Z", "distance_to_the_next_valence_band_eV": 0.62}, "structure": {"origin_choice": 2, "cell": {"a": 4.909, "c": 15.456}, "sites": [["Cs", "2c", 0.25, 0.25, 0.1807], ["Cs", "2c", 0.25, 0.25, 0.6201], ["Au", "2c", 0.25, 0.25, 0.8869], ["Hg", "2a", 0.75, 0.25, 0], ["Cl", "2c", 0.25, 0.25, 0.3992]], "relaxed_in": "r²SCAN+rVV10", "starting_structure": "a calculated one from the Alexandria database"}, "ground_state": {"method": "r²SCAN+rVV10", "program": "dft", "energy_above_hull_meV_per_atom": 51, "magnetic_order": "none"}, "notes_on_the_results": {"notes": ["Holes, whose edge lies at Z: 0.13 mₑ in the ab plane and over 50000 along c, with a harmonic mean of 0.20. Their density-of-states mass, with all bands and valleys, is 0.50 mₑ. At the edge's own wavevector, the next band lies 0.74 eV lower. Among the states within 0.1 eV of the edge, that vertical distance falls to about 0.62 eV."]}, "run_times": {"this_property": ["r²SCAN+rVV10 single point with band energies, 2 runs (10 atoms, 64 k-points): 16 s (bands at 2 k-points) and 26 s (bands at 26 k-points) on 4 vCPUs (Intel Xeon).", "r²SCAN+rVV10 single point with band energies, 5 runs (10 atoms, 64 k-points): from 14 s (bands at 242 k-points) to 38 s (bands at 320 k-points) on 16 vCPUs (Intel Xeon), summing to 2.0 min.", "BoltzTraP2, band interpolation and Boltzmann transport (10 atoms, 3 bands, 619 irreducible k-points): 7 s on 4 vCPUs (AMD EPYC).", "Together these used 35 vCPU-minutes."]}}